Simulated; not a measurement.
{"formula": "MgCu8In3", "space_group": "P3m1", "property": "optical response and colour of a metal", "method": {"name": "r²SCAN", "program": "dft", "known_error": "In our tests on 21 metals, its reflectance near 633 nm missed the measured one by 4 percentage points in the median, but by 19 to 28 in copper, TiN and AuAl₂, and in an earlier test by 38 in VN."}, "notes": ["The spectrum is that of independent particles, without local fields or spin–orbit coupling. The free electrons' damping isn't calculated, but taken as 0.1 eV. The transitions between bands are smeared by 0.1 eV, and their lifetimes, which would smooth peaks and dips, are left out.", "A reflectance is a flat surface's at normal incidence, and the colour is that of its mirror reflection in daylight. They and ε are means over polarisations. The film is free-standing and has that mean ε, and the sunlight is AM1.5G. The sphere is far smaller than the wavelength, and a value for a range is a mean over photon energy.", "r²SCAN puts the filled d bands of Cu too high, so any transitions from them begin too low, in a true metal by some tenths of an eV.", "The lowest plasmon is taken as the first energy at which ε₁ rises through zero with an ε₂ under 2, or under 5 if that zero is sharp. The strongest peak of energy loss can lie far higher. Over 8 eV ε₁ often grazes zero, so the plasmon can be many eV wide, and another zero could have counted. Its energy hasn't been tested against measurement."], "values": {"unscreened_plasma_energy_of_free_electrons_eV": 4.82, "least_unscreened_plasma_energy_over_polarisations_eV": 3.54, "polarisation_of_plasmon_and_onset": "across c", "lowest_plasmon_eV": 12.16, "interband_onset_eV": null, "reflectance_percent": {"450 nm": 69, "550 nm": 74, "633 nm": 74, "650 nm": 74}, "permittivity_at_633_nm": {"ε1": -21, "ε2": 31}, "interband_ε2": {"0.5 eV": 104, "0.75 eV": 103, "1 eV": 50, "1.25 eV": 31, "1.5 eV": 32, "2 eV": 28, "3 eV": 11, "5 eV": 5.5}, "plasmonic_quality_−ε1/ε2_at_633_nm": 0.66, "colour_CIELAB": {"L*": 89, "a*": -1, "b*": 4, "C*": 4}, "sunlight_absorbed_by_an_opaque_piece_percent": 28, "daylight_through_a_10_nm_film_percent": 17, "width_of_hyperbolic_range_eV": 0.0, "absorption_of_a_small_sphere_in_water_um2_per_um3": {"400 to 700 nm": 13, "700 to 1350 nm": 3.4}, "mean_interband_ε2_from_800_to_2500_nm": 62}, "structure": {"cell": {"a": 5.037, "c": 7.864}, "sites": [["Mg", "1a", 0, 0, 0], ["Cu", "1b", "1/3", "2/3", 0.0592], ["Cu", "1b", "1/3", "2/3", 0.5589], ["Cu", "3d", 0.1636, 0.8364, 0.3084], ["Cu", "3d", 0.5018, 0.4982, 0.8092], ["In", "1a", 0, 0, 0.6247], ["In", "1c", "2/3", "1/3", 0.1137], ["In", "1c", "2/3", "1/3", 0.4968]], "relaxed_in": "r²SCAN", "starting_structure": "a calculated one from the Alexandria database"}, "ground_state": {"method": "r²SCAN", "program": "dft", "energy_above_hull_meV_per_atom": 7, "magnetic_order": "none"}, "notes_on_the_results": {"notes": ["The free electrons' plasma energy is 4.82 eV (5.4 across c and 3.5 along c). The plasmon is given for light polarised across c, where the crystal conducts best. That polarisation's ε₁ first rises through zero at 1.35 eV, but with an ε₂ of 29 that is too damped to count as a plasmon. The lowest zero that is sharp, or has little loss, is the plasmon at 12.16 eV.", "Up to 8 eV, the mean ε₂ of the transitions between bands has a local peak of 40 at 1.8 eV. For light polarised across c, the ε₂ of the transitions between bands is already over 1 at 0.3 eV, the lowest energy that is looked at, so no onset is given. A clear window, in which it stays under 1 just above the plasmon, is looked for only where the plasmon lies under 5 eV.", "At 633 nm, depending on the polarisation, it reflects 73% across c and 76% along c, a contrast of 2 points by the unrounded values.", "The absorption of a small sphere of it in water has no strong, clear peak between 0.5 and 5 eV, but rises to 97 μm² per μm³ by 5 eV. The sphere's plasmon needs ε₁ near −3.5 and a small ε₂.", "From 0.3 eV, the lowest energy that is looked at, to 0.73 eV, ε₁ is negative for one polarisation and positive for another, and that is the widest of several such stretches. But to count as hyperbolic it has to be larger in size than ε₂ in both, and no such range is 0.05 eV wide. Within that stretch it comes nearest at 0.44 eV, where ε is −114 + 115i across c and 72 + 152i along c."]}, "run_times": {"this_property": ["r²SCAN single point with independent-particle optics (12 atoms, 450 k-points, 156 bands, k·p interpolation between the k-points): 4.0 min on 4 vCPUs (Intel Xeon)."]}}